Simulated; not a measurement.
{"formula": "Cs2Zn3SnAs4", "space_group": "C222", "property": "band gap under pressure", "method": {"name": "r²SCAN+rVV10, from cells of slightly less and more volume with the shape and atoms relaxed, at 0 K", "program": "dft", "known_error": "In our tests of r²SCAN on nine mostly stiff crystals without moments, the gap's dE/d ln V was on average 1.0 eV from the measured one and its dE/dP 7 meV per GPa, though a soft crystal's error per GPa can be many times that."}, "caution": "Some of these results are doubtful; see the notes after them.", "values": {"gap_slope_with_pressure_meV_per_GPa": 21.3, "gap_slope_with_log_volume_eV": -0.68, "least_direct_gap_slope_with_log_volume_eV": -1.07, "hydrostatic_bulk_modulus_GPa": 31.8}, "structure": {"cell": {"a": 5.922, "b": 15.197, "c": 5.922}, "sites": [["Cs", "4k", 0.25, 0.25, 0.2525], ["Zn", "2a", 0, 0, 0], ["Zn", "2b", 0, 0.5, 0], ["Zn", "2c", 0.5, 0, 0.5], ["Sn", "2d", 0, 0, 0.5], ["As", "8l", 0.2449, 0.3984, 0.7553]], "relaxed_in": "r²SCAN+rVV10", "starting_structure": "a calculated one, made by putting other elements into a structure from the Materials Project or the Crystallography Open Database and relaxing it with the learned potential PET-OMat"}, "ground_state": {"method": "r²SCAN+rVV10", "program": "dft", "energy_above_hull_meV_per_atom": 8, "band_gap_eV": 0.06, "band_gap_with_spin_orbit_eV": 0.0, "magnetic_order": "none"}, "notes_on_the_results": {"notes": ["With 1% less and more volume (steps of 0.01 in ln V), and the shape and atoms relaxed, the pressure changes by +0.33 and −0.31 GPa, which is a bulk modulus of 31.8 GPa. Each 1% of volume changes a by 0.22%, b by 0.55% and c by 0.22%.", "The r²SCAN+rVV10 gap changes by +5 meV when squeezed and by −9 meV when stretched, so dE/d ln V is −0.68 eV and dE/dP is 21.3 meV per GPa. The two sides differ, so that slope is rough.", "The least direct gap changes by +9 meV when squeezed and by −12 meV when stretched, so its dE/d ln V is −1.07 eV and its dE/dP is 33.5 meV per GPa.", "A slope of under 1 eV in the volume is within the method's error, so even its sign is unsure.", "Spin–orbit coupling closes the gap in r²SCAN+rVV10, so these values, which leave it out, may be far off.", "The remaining notes are on the crystal's structure and ground state.", "The crystal lies 8 meV per atom above another structure of this formula, one from our own calculations in space group Ibam.", "In r²SCAN+rVV10, a gap as narrow as this crystal's is often half the real one, or less.", "Spin–orbit coupling takes the ground state's density of states at the Fermi level from 0.00 to 0.02 per eV per atom."]}, "run_times": {"this_property": ["r²SCAN+rVV10 relaxation in a fixed cell, 6 runs (10 atoms, 420 k-points): from 17 s to 43 s (both of those: 3 steps) on 16 vCPUs, summing to 3.0 min.", "r²SCAN+rVV10 single point with band energies, 3 runs (10 atoms): from 27 s (160 k-points, bands at 166 k-points) to 33 s (200 k-points, bands at 166 k-points) on 16 vCPUs (Intel Xeon), summing to 91 s.", "Together these used 73 vCPU-minutes."]}}